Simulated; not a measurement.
{"title": "A matched pair for the selective deposition of HfO₂: Hf(OiPr)₄, with no inhibitor, on W(110) and on SiO₂", "precursor": "Hf(OiPr)₄ [tetraisopropoxohafnium]", "series": ["Selective deposition: Hf(OiPr)₄ [tetraisopropoxohafnium], with no inhibitor, on two surfaces. The first is each member in turn, and the second is amorphous SiO₂ with 4.1 OH per nm²", "Selective deposition: each precursor, with no inhibitor, on two surfaces. The first is bare W(110), and the second is amorphous SiO₂ with 4.1 OH per nm²"], "method": "Plane-wave PAW DFT, on periodic slabs. Learned potentials quenched any glass and proposed the poses and paths, and r²SCAN+rVV10 refined the lowest, so it gives the structures, bond lengths and charges. The other functionals' energies are single points on those structures, with hybrids only where the slab has a gap. A lower pose or path may exist, and only a few sorts of first reaction were searched.", "known_errors": "Such calculations failed our test of whether they predict a measured selectivity. A kinetic rule, which we fixed beforehand, turned their energies into a call of growth on one surface, on the other, or with no selectivity. It was right for 22 of 50 published cases (44%), where always saying “no selectivity” is right for 25. Of the 25 selective cases it got 6 and had 3 backwards, and it called 9 of the other 25 selective. Where all the functionals agreed it was right for 19 of 38. On 24 further cases it got 11, as does that same guess. This tests the slabs, the energies and that rule together, and says nothing of any one energy's accuracy. The simpler comparisons of rates that are given here weren't tested themselves, and neither they nor the methods' agreement should be read as a forecast of whether or where a film grows. Each surface is one small, ideal patch, which is taken to stay as it is. A rate is that of the most reactive site that was found, however scarce, so a face with few such sites can seem as reactive as one with many. Steps, grain boundaries, dirt, later reactions, the precursor's decomposition in the gas and the growth of nuclei are left out, so a ratio of first steps' rates isn't a film's selectivity. This method's transition states missed our check against measurements: r²SCAN+rVV10 put 18 of 19, mostly of small molecules on silicon and metals, lower against the gas than experiments do, and was off by 0.38 eV on average (76% of their mean size, or 3.7 decades in a rate at 250 °C), and rev-vdW-DF2 by 0.30 eV (59%). A second check judged r²SCAN+rVV10's mean errors by pass marks that we fixed beforehand. Its measurements are mostly of small molecules, and its desorptions mostly of weakly bound ones, near 200 K. The 55 free-energy barriers to desorption from metals were 22% off, mostly too high, which passes, but is no better than guessing one value for all (rev-vdW-DF2 was 30% off, mostly too low, and misses). Without Au and Ag r²SCAN+rVV10's error is 32%, which would miss. The 31 on bare oxides and graphite were 18% off, which passes (rev-vdW-DF2 was 29% off, and misses). The 20 prefactors of desorption were 1.5 decades off, mostly too high, which only just passes, but is no better than guessing one value for all. The 16 free-energy barriers to a first reaction on metals were 26% off, mostly too low, which misses (rev-vdW-DF2 was 26% off, mostly too low, and misses). The 14 free-energy barriers to a layer's decomposition on metals were 51% off, mostly too high, which misses, and is no better than guessing one value for all (rev-vdW-DF2 was 50% off, and misses). The worst was four times too high, in a perfect layer that left its fragments no free site, and 3 more layers gave no value. The 10 chances that a precursor reacts at a collision were 4.2 decades off, too high in 8, which misses, and is no better than guessing one value for all (rev-vdW-DF2 was 4.0 decades off, too high in 8, and misses). About half of those references are our estimates from the dose that saturates a face, whereas the calculation is for its best site. The 12 chances that H₂ or CH₄ reacts at a collision with a metal were 1.6 decades off, too high in 12, which passes (rev-vdW-DF2 was 1.0 decades off, too high in 10, and passes). The 43 full layers' densities were 27% off, which misses. On metals the outcome was right for 42 of 43 molecules that react on heating, and 18 of 27 that leave whole, which misses. Another 5 of its slowest cases hadn't ended. No rate was checked for a precursor of Mo, Ru or Hf, on a native oxide, or for any precursor on a layer. The SiO₂ slab isn't in its lowest form. The values here count from the slab as it was prepared, unless they say otherwise.", "definitions": "Energies are electronic ones, in eV, with no zero-point term. A binding energy, a top and a reaction energy count from the surface and the molecule apart, and are negative where they lie lower. A reaction's top is its highest saddle, or what stands in for one, and its products may lie higher still. Its barrier is that top above the whole molecule's bound state, as it's given. No barrier was searched between that state and the gas or a path's start, so the desorption barrier is taken as the binding's size. A reaction's values are those of the site where its path was followed, and its product may lie lower at another. A table of the fastest reaction's rates takes each method's own fastest at each temperature. A star marks what is bound to the surface, and ·H a molecule or ligand that has taken up a hydrogen.", "rates": {"about": "Rates are by transition-state theory, from each named method's energies on r²SCAN+rVV10's structures, with a value for each temperature. The spread is the range of the methods' logarithms. rev-vdW-DF2 and optB88-vdW are close kin, so their agreement shows little. Gases are ideal, with their translation, rigid rotation, symmetry number and spin. Calculated vibrations are r²SCAN+rVV10's harmonic ones, of the whole molecule and of the surface's light atoms that it engages. A small imaginary one counts as real, and any under 50 cm⁻¹ is raised to that. Estimated vibrations come from a rule of ours, which turns a gas's rigid motions into soft vibrations and is fitted to calculated ones, so their prefactors are only typical ones. On 919 calculated states, most of them outside that fit, it misses the free energy's thermal part by 12% on average (about 13-fold in a rate at 280 °C), and by far more with bulky ligands, so it's shifted to match a like calculated state where there is one. Every site is taken to cover 0.2 nm², to match the calculated one, to ignore its neighbours and to trap each molecule that strikes it while it's empty. Desorption follows from that by detailed balance. “At once” marks a constant over kT/h, about 10¹³ s⁻¹, where this theory fails and no spread is given. A reaction's rate is how fast an unreacted site is converted for good, if that were its only reaction. A product can fall back until its by-product leaves, or until a further step uses it up, which is assumed to take a second. Only the time that a site spends unreacted is counted, so a rate can exceed that step's. An H atom that splits off an arriving molecule on a metal is assumed not to return. The rate includes the wait for a molecule, so it can't exceed the collisions, and methods that all reach that limit may still differ on the barrier. Tunnelling, other conformers and a weakly bound molecule's free gliding are left out, so the spread isn't the whole error. These are single steps on an ideal face, and not rates of growth.", "celsius": [150, 250, 350], "pressures_Pa": {"precursor": 10}}, "surfaces": {"W(110)": {"is": "bare W(110)", "work_function_eV": {"r²SCAN+rVV10": 4.99}}, "SiO₂": {"is": "amorphous SiO₂ with 4.1 OH per nm²", "note": "This is one patch of 1.5 nm² of one glass, whose sites differ from each other and from other patches'. It has strained small rings, and hollows about 5 Å deep.", "slab's_band_edges_from_the_vacuum_eV": {"r²SCAN+rVV10": {"highest_filled": -8.15, "lowest_empty": -1.93}, "HSE06-D3(BJ)": {"highest_filled": -9.09, "lowest_empty": -1.75}}}}, "precursor_on_the_clean_surfaces": {"W(110)": {"cell": "1.48 nm², 84 atoms before the gas, 3×3 k-points and 540 eV", "whole_molecule": {"held_by": "4 bonds between its Hf and the face's W and 3 bonds between its O and the face's W", "shortest_distances_Å": {"its Hf to the face's W": 2.79, "its O to the face's W": 2.07}, "its_most_stretched_bond": "Hf–O, by 13%", "bader_charge_of_the_bound_molecule_e": -0.53, "binding_energy_eV": {"r²SCAN+rVV10": -4.01, "rev-vdW-DF2": -3.39, "optB88-vdW": -3.57, "spread": "0.62 eV (15%)"}, "vibrations": "calculated", "desorption": {"log10_prefactor_per_second_at_250_C": 23.0, "log10_rate_constant_per_second": {"r²SCAN+rVV10": [-24.8, -15.6, -9.5], "rev-vdW-DF2": [-17.4, -9.7, -4.5], "optB88-vdW": [-19.6, -11.4, -5.9], "spread": [7.4, 5.9, 5.0]}}}, "fastest_reaction_by_r²SCAN+rVV10_at_250_C": {"equation": "Hf(OiPr)₄ → C₁₂H₂₇HfO₄* + H*, by C–H scission", "sort": "scission of one of its C–H bonds", "lengths_at_its_top_Å": {"C–H, parting": 1.47}, "bader_charge_of_the_gas's_atoms_at_its_end_e": -1.52, "reaction_energy_eV": {"r²SCAN+rVV10": -4.68, "rev-vdW-DF2": -3.93, "optB88-vdW": -4.0, "spread": "0.75 eV (16%)"}, "vibrations": "calculated and estimated", "log10_prefactor_per_second_at_250_C": 12.7}, "other_reactions": [{"equation": "Hf(OiPr)₄ → Hf(OiPr)₃* + OiPr*", "doubts": ["Some of these results are doubtful; see the notes after them."], "r²SCAN+rVV10": {"reaction_energy_eV": -3.89}, "notes_on_the_results": {"doubts": ["At 250 °C its product mostly falls back.", "A path with a saddle 0.23 eV lower was passed over, for its poorer product or its other stages.", "Its reaction energy is that of a lower form of the product, to which no way was calculated."]}}]}, "SiO₂": {"cell": "1.45 nm², 101 atoms before the gas, 1×1 k-points and 540 eV", "whole_molecule": {"held_by": "1 bond between its Hf and the face's O and 2 hydrogen bonds between its O and the face's H", "shortest_distances_Å": {"its Hf to the face's O": 2.4, "its O to the face's H": 1.46}, "its_most_stretched_bond": "Hf–O, by 5%", "bader_charge_of_the_bound_molecule_e": 0.12, "binding_energy_eV": {"r²SCAN+rVV10": -1.68, "rev-vdW-DF2": -1.48, "optB88-vdW": -1.9, "HSE06-D3(BJ)": -1.7, "ωB97M-V": -1.64, "spread": "0.42 eV (25%)"}, "vibrations": "calculated", "desorption": {"log10_prefactor_per_second_at_250_C": 21.3, "log10_rate_constant_per_second": {"r²SCAN+rVV10": [1.7, 5.5, 8.0], "rev-vdW-DF2": [4.1, 7.4, 9.6], "optB88-vdW": [-0.9, 3.3, 6.2], "HSE06-D3(BJ)": [1.5, 5.3, 7.8], "ωB97M-V": [2.2, 5.8, 8.3], "spread": [5.0, 4.1, 3.4]}}}, "fastest_reaction_by_r²SCAN+rVV10_at_250_C": {"equation": "O–H* + Hf(OiPr)₄ → O–Hf(OiPr)₃* + iPrOH", "doubts": ["Some of these results are doubtful; see the notes after them."], "sort": "exchange of its OiPr with the face's O–H", "lengths_at_its_top_Å": {"O–H, parting": 1.12, "H–O, forming": 1.31, "Hf–O, forming": 2.34}, "reaction_energy_with_the_by_product_in_the_gas_eV": {"r²SCAN+rVV10": -1.2, "rev-vdW-DF2": -1.12, "optB88-vdW": -1.41, "HSE06-D3(BJ)": -1.34, "ωB97M-V": -1.22, "spread": "0.29 eV (24%)"}, "desorption_barrier_of_the_by_product_eV": {"r²SCAN+rVV10": 0.94, "rev-vdW-DF2": 0.81, "optB88-vdW": 1.0, "HSE06-D3(BJ)": 0.83, "ωB97M-V": 0.94, "spread": "0.19 eV (20%)"}, "vibrations": "calculated", "log10_prefactor_per_second_at_250_C": 12.2, "notes_on_the_results": {"doubts": ["Another proposed path, which might be lower, came to nothing in DFT."]}}}}, "comparison": {"about": "These are calculated steps on ideal slabs, and no forecast of whether or where a film grows, even where the methods agree. A rule that we built on such steps called 22 of 50 published cases of selective deposition rightly (44%), where always saying “no selectivity” gets 25. What follows comes from the same states as the rates above. The precursor's uptake is how often an empty site gains it for at least a second. Where the bound molecule stays that long, every collision is assumed to count, less any that a calculated saddle before that state turns back. Otherwise it's the collisions times the chance of its likeliest reaction that leaves its central atom there. It has a range where a product can fall back or carry that atom off, or where the whole molecule, if it ignored its neighbours, would fill most sites but leaves within a second, as the further step that uses that state up takes a second or no time. Where r²SCAN+rVV10 has a by-product leave within that second, its calculated exit is the further step, and gives no range.", "log10_of_the_precursor's_uptake_on_W(110)_over_that_on_SiO₂": {"r²SCAN+rVV10": [0.0, 0.0, 0.0], "rev-vdW-DF2": [0.0, 0.0, 0.2], "optB88-vdW": [0.0, 0.0, 0.0], "spread": [0.0, 0.0, 0.2]}, "at_250_C": "By r²SCAN+rVV10, on W(110) the precursor binds by 4.0 eV and stays, and is assumed to be taken up at every collision, which is an upper limit, as any barrier on its way in is left out. On SiO₂ the precursor is taken up by reacting (O–H* + Hf(OiPr)₄ → O–Hf(OiPr)₃* + iPrOH), at about 10^4 s⁻¹. Its calculated uptake is within tenfold on the two by all 3 methods. It's over 1 s⁻¹ on both by all 3 methods."}, "run_times": {"about": "Measured hours of all the calculations that this pair draws on, most of which other records share. A card is a GPU.", "programs": ["dft", "dft", "PET-MAD-S 1.6.0", "simple-dftd3 1.7"], "r²SCAN+rVV10": {"core_hours": 1377.82}, "rev-vdW-DF2": {"core_hours": 42.03}, "optB88-vdW": {"core_hours": 37.46}, "HSE06-D3(BJ)": {"core_hours": 0.1, "card_hours": 0.03}, "ωB97M-V": {"core_hours": 0.24, "card_hours": 0.08}, "searches, and other runs": {"core_hours": 139.43, "card_hours": 0.05}}}